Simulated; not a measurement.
{"material": "amorphous SiO₂/largely crystalline HfO₂ with an oxide layer of 50% Ga and 50% Yb", "family": "dipole layers between amorphous silica and largely crystalline hafnia", "design": {"dopant": "Ga", "codopant": "Yb", "share": 50}, "added_cations_1e14_per_cm2": {"Ga": 3.63, "Yb": 3.63}, "method": "Learned potentials made this structure. NEP89 quenched the two films, and PET-MAD relaxed them, and then, with every mass set to 25 u, melted the middle of the stack at 5000 K, held it at 3200 K for 4.5 ps, cooled it to 1400 K in 9 ps and then to 100 K, and relaxed it. r²SCAN in VASP at 420 eV (PAW, Γ point, dipole correction) then relaxed it for up to 12 steps, towards 0.12 eV/Å. Atoms tagged 0 stayed where the potentials put them, and those tagged 2 moved as one body. A threshold shift is the vacuum step of a blank, which is the same stack with a layer of HfO₂, less this stack's. The learned potential is poor for open 4f shells, so it melted Lu in place of Yb, and only the DFT relaxation tells the two apart. There Yb is trivalent, with its 4f electrons held in the core, so their levels are left out of the gap. Our DFT code has no PAW file of Eu, Gd or Yb with 4f in the core, so VASP calculated these cells. The undoped ones are our DFT code's.", "check_against_measurements": "This method missed its check: for six elements, differences between mean shifts were 0.32 V off, where 0.25 was allowed and predicting no change gives 0.44. That supports a large change's direction, and not its size. The other quantities are unchecked. No measured shift was compared for Ga. No measured shift was compared for Yb.", "limits": "There is no silicon channel, gate metal or fixed charge, and the layer was put at the interface by hand. The potentials have no explicit long-range electrostatics. PET-MAD's energies favour large dipoles more than r²SCAN's do, so it probably exaggerates differences between layers. The slab's free faces can set its gap. The melt's height is fixed by an assumed volume for each oxide, which the added thickness mostly repeats.", "note": "This is one small glass. Its step scatters from glass to glass by 0.6 to 1.2 V, depending on the layer, so only the mean of many is a prediction. A state's shares are of its weight inside VASP's PAW spheres, and another division would give other shares.", "zero_of_the_shifts": "The blank only adds HfO₂ to HfO₂, which should shift nothing, yet its vacuum step lies 0.26 ± 0.05 V from that of the stack with no layer, for an unknown cause. So the zero of these shifts is unsure by about that much, and those from the blank were mostly more negative than the measured ones.", "threshold_shift_of_all_cells_V": {"mean": 0.029, "standard_error": 0.077, "cells": 128, "mean_from_the_stack_with_no_layer": 0.294}, "r2SCAN": {"vacuum_step_hafnia_less_silica_eV": 0.009, "slab_gap_eV": 3.705, "highest_filled_state_shares": {"O": 0.92, "Si": 0.0, "Hf": 0.08, "Ga": 0.0, "Yb": 0.0}, "lowest_empty_state_shares": {"O": 0.48, "Si": 0.18, "Hf": 0.1, "Ga": 0.13, "Yb": 0.11}, "threshold_shift_V": -1.431, "largest_force_left_eV_per_angstrom": 0.457, "dopants": {"Ga": {"effective_coordination_number": 4.49, "oxygen_bond_angstrom": 1.896, "share_of_its_oxygens_on_Si": 0.22, "share_of_its_oxygens_on_Hf": 0.72}, "Yb": {"effective_coordination_number": 4.63, "oxygen_bond_angstrom": 2.186, "share_of_its_oxygens_on_Si": 0.32, "share_of_its_oxygens_on_Hf": 0.74}}, "Si_O_Si_bridges": 43, "oxygens_on_one_Si": 10, "O_O_bonds": 0}, "structure_from_the_learned_potentials": {"cell_angstrom": [10.5, 10.5, 29.0], "elements": "O O Si O O O O O O Si Si O Si Si Si O O O Si O O O Si O O O Si Si O O Si O O O Si O Si O O Si O O O O O Si O Si O Si Si O O Si Si Si O O O O O Si O O O O Si Si O O O O Hf Hf O Hf O O Hf O Hf O O Hf Hf O Hf O Hf O O O O O O Hf O O O O O Hf O Hf O O Hf Hf O O Hf O O O O O O O O O Hf O O O O Hf O O Hf Hf Hf O O Hf O Hf Hf O O O O O Hf O O O O Ga O O Ga Yb Ga O Yb O O Yb O O Ga Yb O O", "tags": "10000100011111010100010000011110100100011101110110011100100100010010101011121212111122212122221111112211112121212221212212112212111122222222112211111111111111111111", "positions_angstrom": [[5.267, 4.548, 10.183], [2.27, 1.735, 8.434], [4.449, 5.534, 6.236], [8.019, 7.15, 5.244], [8.524, 3.012, 6.468], [10.417, 5.142, 10.507], [5.318, 6.712, 5.495], [0.569, 9.319, 8.684], [6.514, 10.289, 7.734], [3.01, 0.769, 9.569], [1.21, 7.285, 12.612], [5.715, 8.571, 9.644], [0.484, 10.126, 13.65], [1.234, 1.676, 11.849], [6.81, 8.898, 8.551], [9.768, 9.705, 14.664], [5.598, 1.404, 5.871], [8.323, 9.059, 9.184], [6.651, 0.181, 6.136], [6.735, 7.722, 7.442], [9.37, 0.597, 7.887], [5.724, 9.441, 11.933], [8.494, 4.187, 7.581], [1.124, 5.967, 8.359], [9.398, 8.479, 6.935], [2.342, 7.92, 7.213], [1.857, 1.486, 6.846], [9.86, 3.627, 10.231], [4.527, 0.972, 10.193], [2.409, 6.793, 13.626], [7.571, 2.632, 12.345], [7.057, 4.287, 8.281], [4.094, 4.58, 12.416], [2.818, 5.676, 6.142], [5.484, 4.293, 8.626], [10.042, 1.429, 16.29], [4.62, 2.615, 6.369], [8.17, 0.663, 5.699], [8.886, 5.684, 7.165], [5.868, 7.934, 11.117], [1.409, 7.149, 10.977], [7.878, 6.803, 14.118], [1.88, 10.378, 6.614], [10.429, 6.452, 13.121], [0.475, 2.629, 10.769], [1.305, 5.878, 9.982], [4.791, 5.529, 7.832], [4.134, 5.368, 11.018], [4.58, 6.922, 11.303], [1.972, 9.331, 7.848], [1.638, 6.504, 6.893], [8.572, 3.499, 11.287], [0.096, 0.778, 12.587], [5.213, 4.267, 13.522], [9.27, 1.555, 6.564], [6.573, 7.714, 5.822], [2.722, 5.124, 10.259], [0.367, 1.914, 6.287], [4.869, 4.063, 5.636], [6.675, 1.541, 11.512], [4.868, 2.918, 7.97], [9.285, 6.987, 6.282], [3.149, 9.836, 8.84], [6.689, 3.974, 12.81], [9.59, 3.572, 8.609], [6.321, 9.27, 5.349], [5.344, 0.602, 11.53], [9.541, 9.507, 8.191], [2.092, 0.701, 10.878], [3.066, 2.214, 6.049], [0.983, 8.867, 12.791], [0.346, 6.641, 5.891], [4.582, 9.756, 19.67], [8.295, 10.018, 19.416], [1.271, 6.084, 17.983], [3.071, 0.738, 22.219], [4.882, 8.365, 14.827], [8.32, 9.83, 21.74], [4.765, 4.614, 19.598], [6.569, 7.425, 23.754], [3.233, 1.602, 14.578], [1.689, 0.444, 17.984], [4.618, 0.42, 18.05], [5.799, 9.729, 16.77], [10.07, 5.986, 22.23], [3.066, 4.611, 23.704], [8.324, 3.321, 23.327], [6.319, 5.864, 20.091], [4.822, 8.572, 23.324], [6.512, 0.121, 20.062], [1.322, 7.102, 21.938], [4.819, 1.856, 21.934], [4.821, 7.104, 21.936], [3.068, 9.862, 23.687], [2.264, 8.268, 16.637], [8.309, 8.19, 15.302], [8.223, 1.968, 13.624], [0.361, 4.314, 15.62], [2.823, 8.578, 19.449], [5.112, 5.805, 17.87], [10.069, 7.424, 23.753], [3.071, 5.985, 22.23], [3.067, 0.627, 20.113], [3.105, 1.977, 18.373], [6.947, 7.981, 16.689], [10.259, 5.824, 20.05], [6.57, 5.988, 22.227], [1.269, 9.927, 19.627], [10.074, 2.171, 23.747], [7.221, 7.156, 11.383], [8.321, 8.575, 23.325], [7.055, 10.016, 14.898], [8.326, 4.58, 21.747], [1.325, 1.855, 21.928], [1.316, 9.827, 21.74], [4.719, 3.119, 14.54], [6.573, 9.867, 23.696], [9.972, 7.561, 16.306], [4.826, 9.828, 21.741], [10.075, 4.614, 23.705], [1.421, 4.681, 19.568], [3.071, 2.168, 23.754], [4.806, 3.197, 18.095], [7.2, 2.829, 16.177], [4.816, 4.578, 21.748], [4.82, 3.321, 23.329], [1.137, 3.133, 18.346], [6.571, 4.614, 23.698], [3.21, 7.108, 17.92], [9.676, 6.884, 18.4], [8.186, 1.326, 15.594], [3.158, 5.884, 19.844], [8.319, 7.104, 21.936], [10.072, 0.736, 22.22], [6.57, 2.174, 23.75], [1.321, 8.571, 23.325], [6.57, 0.739, 22.222], [3.073, 7.422, 23.756], [10.07, 9.865, 23.695], [8.322, 1.855, 21.934], [3.074, 3.361, 19.892], [9.992, 0.451, 20.097], [1.323, 3.32, 23.326], [1.321, 4.576, 21.745], [5.393, 5.546, 14.487], [3.237, 5.942, 16.114], [2.572, 2.333, 16.304], [3.994, 6.812, 14.682], [8.063, 8.073, 19.2], [5.112, 8.355, 18.279], [6.702, 6.837, 18.43], [8.477, 5.89, 12.449], [5.375, 9.884, 13.974], [7.618, 0.06, 17.427], [5.618, 4.169, 16.41], [8.165, 5.832, 17.805], [4.549, 0.773, 12.928], [1.103, 6.174, 15.597], [1.705, 0.098, 14.638], [4.635, 0.376, 15.446], [0.682, 2.858, 16.559], [0.732, 9.7, 16.534], [2.164, 2.324, 12.978], [10.426, 8.907, 18.529]]}, "structure_after_r2SCAN": {"cell_angstrom": [10.5, 10.5, 29.0], "elements": "O O Si O O O O O O Si Si O Si Si Si O O O Si O O O Si O O O Si Si O O Si O O O Si O Si O O Si O O O O O Si O Si O Si Si O O Si Si Si O O O O O Si O O O O Si Si O O O O Hf Hf O Hf O O Hf O Hf O O Hf Hf O Hf O Hf O O O O O O Hf O O O O O Hf O Hf O O Hf Hf O O Hf O O O O O O O O O Hf O O O O Hf O O Hf Hf Hf O O Hf O Hf Hf O O O O O Hf O O O O Ga O O Ga Yb Ga O Yb O O Yb O O Ga Yb O O", "tags": "10000100011111010100010000011110100100011101110110011100100100010010101011121212111122212122221111112211112121212221212212112212111122222222112211111111111111111111", "positions_angstrom": [[5.234, 4.584, 10.179], [2.27, 1.735, 8.434], [4.449, 5.534, 6.236], [8.019, 7.15, 5.244], [8.524, 3.012, 6.468], [10.383, 5.171, 10.5], [5.318, 6.712, 5.495], [0.569, 9.319, 8.684], [6.514, 10.289, 7.734], [2.98, 0.77, 9.572], [1.041, 7.397, 12.525], [5.698, 8.558, 9.616], [0.261, 10.225, 13.563], [1.146, 1.71, 11.785], [6.81, 8.898, 8.551], [9.493, 9.788, 14.511], [5.598, 1.404, 5.871], [8.322, 9.058, 9.179], [6.651, 0.181, 6.136], [6.735, 7.722, 7.442], [9.37, 0.597, 7.887], [5.667, 9.54, 11.862], [8.494, 4.187, 7.581], [1.124, 5.967, 8.359], [9.398, 8.479, 6.935], [2.342, 7.92, 7.213], [1.857, 1.486, 6.846], [9.807, 3.671, 10.233], [4.491, 1.036, 10.133], [2.221, 6.825, 13.48], [7.476, 2.722, 12.319], [7.057, 4.287, 8.281], [4.057, 4.617, 12.444], [2.818, 5.676, 6.142], [5.484, 4.293, 8.626], [9.831, 1.523, 16.121], [4.62, 2.615, 6.369], [8.17, 0.663, 5.699], [8.886, 5.684, 7.165], [5.814, 8.004, 11.128], [1.258, 7.249, 10.896], [7.62, 6.825, 14.115], [1.88, 10.378, 6.614], [10.237, 6.608, 13.084], [0.434, 2.664, 10.689], [1.262, 5.917, 9.984], [4.791, 5.529, 7.832], [4.115, 5.408, 11.049], [4.554, 6.964, 11.319], [1.972, 9.331, 7.848], [1.638, 6.504, 6.893], [8.498, 3.556, 11.259], [-0.063, 0.857, 12.454], [5.11, 4.265, 13.616], [9.27, 1.555, 6.564], [6.573, 7.714, 5.822], [2.69, 5.212, 10.302], [0.367, 1.914, 6.287], [4.869, 4.063, 5.636], [6.59, 1.648, 11.466], [4.868, 2.918, 7.97], [9.285, 6.987, 6.282], [3.149, 9.836, 8.84], [6.598, 4.053, 12.846], [9.59, 3.572, 8.609], [6.321, 9.27, 5.349], [5.279, 0.686, 11.492], [9.541, 9.507, 8.191], [2.043, 0.712, 10.865], [3.066, 2.214, 6.049], [0.815, 8.97, 12.729], [0.346, 6.641, 5.891], [4.154, 9.992, 19.526], [7.913, 10.182, 19.345], [0.839, 6.284, 17.833], [2.61, 0.946, 22.045], [4.742, 8.304, 14.48], [7.859, 10.038, 21.566], [4.304, 4.854, 19.467], [6.108, 7.633, 23.58], [3.037, 1.71, 14.529], [1.32, 0.644, 17.844], [4.258, 0.67, 17.922], [5.537, 9.975, 16.737], [9.609, 6.194, 22.056], [2.605, 4.819, 23.53], [7.862, 3.529, 23.153], [5.875, 6.077, 19.951], [4.36, 8.78, 23.15], [6.103, 0.305, 19.898], [0.86, 7.31, 21.764], [4.358, 2.064, 21.76], [4.36, 7.312, 21.762], [2.607, 10.07, 23.513], [1.88, 8.452, 16.468], [7.954, 8.346, 15.162], [8.132, 2.05, 13.584], [0.0, 4.479, 15.418], [2.432, 8.812, 19.242], [4.597, 6.101, 17.786], [9.608, 7.632, 23.579], [2.609, 6.193, 22.056], [2.639, 0.853, 19.955], [2.766, 2.194, 18.208], [6.62, 8.208, 16.576], [9.775, 5.993, 19.848], [6.108, 6.196, 22.053], [0.86, 10.138, 19.473], [9.613, 2.379, 23.573], [7.176, 7.245, 11.413], [7.859, 8.783, 23.151], [6.771, 10.192, 14.829], [7.864, 4.788, 21.573], [0.863, 2.063, 21.754], [0.855, 10.035, 21.566], [4.632, 3.072, 14.565], [6.112, 10.075, 23.522], [9.542, 7.702, 16.22], [4.365, 10.036, 21.567], [9.614, 4.822, 23.531], [0.969, 4.882, 19.403], [2.609, 2.376, 23.58], [4.554, 3.458, 17.986], [7.141, 2.997, 16.136], [4.355, 4.786, 21.574], [4.359, 3.529, 23.155], [0.753, 3.357, 18.154], [6.11, 4.822, 23.524], [2.726, 7.276, 17.785], [9.154, 7.03, 18.217], [7.973, 1.436, 15.519], [2.664, 6.096, 19.73], [7.858, 7.312, 21.762], [9.611, 0.944, 22.046], [6.109, 2.382, 23.576], [0.86, 8.779, 23.151], [6.109, 0.947, 22.048], [2.612, 7.63, 23.582], [9.609, 10.073, 23.521], [7.861, 2.063, 21.76], [2.659, 3.584, 19.684], [9.576, 0.664, 19.934], [0.862, 3.528, 23.152], [0.86, 4.784, 21.571], [5.195, 5.527, 14.629], [2.78, 6.125, 15.997], [2.28, 2.51, 16.16], [3.745, 6.83, 14.618], [7.675, 8.23, 19.066], [4.829, 8.621, 18.199], [6.21, 7.123, 18.34], [8.324, 5.909, 12.508], [5.1, 9.952, 13.894], [7.341, 0.263, 17.345], [5.816, 4.517, 16.573], [7.565, 5.938, 17.609], [4.405, 0.869, 12.837], [0.719, 6.354, 15.422], [1.439, 0.244, 14.565], [4.261, 0.323, 15.365], [0.401, 3.022, 16.36], [0.383, 9.878, 16.424], [2.038, 2.41, 12.912], [10.03, 9.039, 18.432]]}, "run_times": ["melt and quench of 2 cells with the learned potential PET-MAD, 64 runs (164 atoms): 2,583 to 5,877 s each on 4 vCPUs (AMD EPYC, Intel Xeon).", "r²SCAN relaxation in VASP, 128 runs (164 atoms): 961 to 6,635 s each on 16 vCPUs (AMD EPYC, Intel Xeon).", "HSE06 single point in VASP, 4 runs (164 atoms): 1,147 to 1,885 s each on 16 vCPUs (AMD EPYC, Intel Xeon)."]}